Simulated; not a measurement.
{"formula": "Fe2MnGa", "space_group": "I4/mmm", "property": "optical response and colour of a metal", "method": {"name": "r²SCAN", "program": "dft", "known_error": "In our tests on 21 metals, its reflectance near 633 nm missed the measured one by 4 percentage points in the median, but by 19 to 28 in copper, TiN and AuAl₂, and in an earlier test by 38 in VN."}, "notes": ["The spectrum is that of independent particles, without local fields or spin–orbit coupling. The free electrons' damping isn't calculated, but taken as 0.1 eV. The transitions between bands are smeared by 0.1 eV, and their lifetimes, which would smooth peaks and dips, are left out.", "A reflectance is a flat surface's at normal incidence, and the colour is that of its mirror reflection in daylight. They and ε are means over polarisations. The film is free-standing and has that mean ε, and the sunlight is AM1.5G. The sphere is far smaller than the wavelength, and a value for a range is a mean over photon energy.", "These are the figures of the magnetic order that is given, and can change much with that order. The plasma energy and colour can be far off if the moments are false.", "The lowest plasmon is taken as the first energy at which ε₁ rises through zero with an ε₂ under 2, or under 5 if that zero is sharp. The strongest peak of energy loss can lie far higher. Over 8 eV ε₁ often grazes zero, so the plasmon can be many eV wide, and another zero could have counted. Its energy hasn't been tested against measurement.", "The remaining notes are on the crystal's structure and ground state.", "r²SCAN puts the magnetic metals Cr, Fe and Co too low in energy beside many of their compounds, so one that has been made can seem unstable, most of all where that element is among its competing phases.", "r²SCAN can give a metal moments that are too large, or that the real one lacks, and can choose the wrong order."], "caution": "The crystal's structure or ground state is in some doubt; see the notes after the results.", "structure": {"cell": {"a": 3.628, "c": 7.751}, "sites": [["Fe", "4d", 0, 0.5, 0.25], ["Mn", "2a", 0, 0, 0], ["Ga", "2b", 0, 0, 0.5]], "relaxed_in": "r²SCAN", "starting_structure": "a calculated one from the Materials Project"}, "values": {"unscreened_plasma_energy_of_free_electrons_eV": 2.52, "least_unscreened_plasma_energy_over_polarisations_eV": 1.99, "polarisation_of_plasmon_and_onset": "across c", "lowest_plasmon_eV": 17.84, "interband_onset_eV": null, "reflectance_percent": {"450 nm": 55, "550 nm": 55, "633 nm": 59, "650 nm": 58}, "permittivity_at_633_nm": {"ε1": 0.75, "ε2": 28}, "interband_ε2": {"0.5 eV": 80, "0.75 eV": 54, "1 eV": 40, "1.25 eV": 29, "1.5 eV": 28, "2 eV": 27, "3 eV": 16, "5 eV": 7.2}, "colour_CIELAB": {"L*": 80, "a*": 3, "b*": 2, "C*": 3}, "sunlight_absorbed_by_an_opaque_piece_percent": 42, "daylight_through_a_10_nm_film_percent": 19, "width_of_hyperbolic_range_eV": 0.0, "absorption_of_a_small_sphere_in_water_um2_per_um3": {"400 to 700 nm": 13, "700 to 1350 nm": 4.3}, "mean_interband_ε2_from_800_to_2500_nm": 43}, "ground_state": {"method": "r²SCAN", "program": "dft", "energy_above_hull_meV_per_atom": 88, "magnetic_order": "antiferromagnetic", "kind_of_order_is_decided_in_this_method": false}, "notes_on_the_results": {"notes": ["The free electrons' plasma energy is 2.52 eV (2.7 across c and 2.0 along c). The plasmon is given for light polarised across c, where the crystal conducts best. That polarisation's ε₁ first rises through zero at 0.31 eV, but with an ε₂ of 77 that is too damped to count as a plasmon. The lowest zero that is sharp, or has little loss, is the plasmon at 17.84 eV.", "For light polarised across c, the ε₂ of the transitions between bands is already over 1 at 0.3 eV, the lowest energy that is looked at, so no onset is given. A clear window, in which it stays under 1 just above the plasmon, is looked for only where the plasmon lies under 5 eV.", "At 633 nm, depending on the polarisation, it reflects 59% across c and 57% along c, a contrast of 2 points.", "The absorption of a small sphere of it in water has no strong, clear peak between 0.5 and 5 eV, but rises to 67 μm² per μm³ by 5 eV. The sphere's plasmon needs ε₁ near −3.5 and a small ε₂.", "From 2.31 eV to 2.61 eV, ε₁ is negative for one polarisation and positive for another, and that is the widest of several such stretches. But to count as hyperbolic it has to be larger in size than ε₂ in both, and no such range is 0.05 eV wide. Within that stretch it comes nearest at 2.48 eV, where ε is 1.8 + 20i across c and −3.0 + 18i along c.", "The remaining notes are on the crystal's structure and ground state.", "The crystal's relaxation began in space group Fm-3m with 4 atoms in the primitive cell, and didn't keep that symmetry.", "The magnetic order is undecided, since a start with parallel spins from this structure ends lower.", "Relaxed from the crystal's structure, a start with parallel spins ends as low or lower, so the magnetic order is in doubt."]}, "run_times": {"this_property": ["r²SCAN single point with independent-particle optics (8 atoms, 968 k-points, 63 empty bands, spin-polarised): 40 min on 4 vCPUs (AMD EPYC)."]}}